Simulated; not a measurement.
{"series": "The resistance of grain boundaries in W (bcc): the misorientation of the (310) twin, on other planes through [001]", "what_changes": "the plane's inclination to (310). A member keeps its usual name, which may be another description of the same boundary.", "about": "These values are gathered from the members' own records, and the series may have further members that aren't given here. A pair of members is compared in the methods that have both. The methods disagree on it if two put it in opposite orders, each by more than any stated margin, and it's otherwise too close to tell if one is within that margin. Signs are counted likewise. A percentage is null where the mean size is within the margin. Agreement between methods doesn't show that they're right.", "quantities": [{"quantity": "the specific resistance at 300 K, in fΩ m²", "methods_and_checks": ["Landauer transmission from plane-wave DFT, in r²SCAN, PBEsol, LAK (the meta-GGA of Lebeda, Aschebrock and Kümmel) and PBEsol+SOC (with spin–orbit coupling), across one flat, ordered boundary that r²SCAN relaxed from potentials' proposals. The resistance leaves out the perfect crystals' ballistic one. This method missed its lab check. As a share of what measured polycrystals show for each boundary crossed, which is itself uncertain by up to twofold, the median resistance of clean coincidence boundaries was about 90% in Al, 20% in Cu and 20% in Ni. Against less certain measurements it was about 50% in Au and 80% in Mo. Aluminium's coherent twin resisted 9 times as much as in its one measurement, in each of two programs. Earlier studies by this method missed too, as real boundaries in bulk metals resisted more than the calculated ones."], "members": [{"member": "Σ5 (310)[001] symmetric tilt boundary, at 0°", "note": "In r²SCAN and PBEsol+SOC: the program didn't reach its target for the k-points.", "r²SCAN": 1.13, "PBEsol": 1.02, "LAK": 1.29, "PBEsol+SOC": 1.23}, {"member": "Σ5 (430)/(100)[001] asymmetric tilt boundary, at 18.4°", "note": "In the transmission's longer slab r²SCAN leaves a force of 0.12 eV/Å on a relaxed atom.", "r²SCAN": 1.43, "PBEsol": 1.31, "LAK": 1.7, "PBEsol+SOC": 1.55}, {"member": "Σ5 (110)/(7-10)[001] asymmetric tilt boundary, at 26.6°", "r²SCAN": 1.7, "PBEsol": 1.54, "LAK": 1.94, "PBEsol+SOC": 1.74}, {"member": "Σ5 (790)/(11 -3 0)[001] asymmetric tilt boundary, at 33.7°", "r²SCAN": 1.54, "PBEsol": 1.42, "LAK": 1.76, "PBEsol+SOC": 1.63}, {"member": "Σ5 (210)[001] symmetric tilt boundary, at 45°", "note": "In the transmission's longer slab r²SCAN leaves a force of 0.13 eV/Å on a relaxed atom.", "r²SCAN": 1.41, "PBEsol": 1.32, "LAK": 1.59, "PBEsol+SOC": 1.59}], "agreement": {"margin": 0.02, "all methods": {"on_each_member's_sign": {"agree": 5, "disagree": 0}, "on_each_pair's_order": {"agree": 9, "disagree": 1}}, "PBEsol against r²SCAN": {"on_each_member's_sign": {"agree": 5, "disagree": 0}, "on_each_pair's_order": {"agree": 9, "disagree": 0, "too_close_to_tell": 1}, "mean_difference": -0.12, "mean_absolute_difference_as_percent_of_the_mean_size": 8.3, "mean_absolute_difference_in_changes_between_members_as_percent_of_their_mean_size": 11.8}, "LAK against r²SCAN": {"on_each_member's_sign": {"agree": 5, "disagree": 0}, "on_each_pair's_order": {"agree": 9, "disagree": 0, "too_close_to_tell": 1}, "mean_difference": 0.214, "mean_absolute_difference_as_percent_of_the_mean_size": 14.8, "mean_absolute_difference_in_changes_between_members_as_percent_of_their_mean_size": 22.0}, "PBEsol+SOC against r²SCAN": {"on_each_member's_sign": {"agree": 5, "disagree": 0}, "on_each_pair's_order": {"agree": 9, "disagree": 0, "too_close_to_tell": 1}, "mean_difference": 0.106, "mean_absolute_difference_as_percent_of_the_mean_size": 7.4, "mean_absolute_difference_in_changes_between_members_as_percent_of_their_mean_size": 24.4}}}]}